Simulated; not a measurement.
{"formula": "MnFeB2", "space_group": "Pmn2_1", "property": "magnetocrystalline anisotropy and orbital moments", "method": {"name": "r²SCAN with spin–orbit coupling, in the projected form, by second variation, summed by tetrahedra, without the spins' canting", "program": "dft", "known_error": "On 20 ferromagnetic metals in our tests, given their measured structures and orders, it had the measured easy direction for 16 and the anisotropy constant within a factor of two for 10, but another order can reverse its sign. r²SCAN has no unique form for spins that can tilt. On 60 random magnets with small cells, in the DFT code but with smearing, older PAW data and coarser k-meshes, the spin–orbit part in its multicollinear form, which we trust less, differed from the projected form's by a median of 21%, and had the other sign for 6."}, "notes": ["The anisotropy field is 2K/M, the magnetic hardness is √(K/μ₀M²), and the bound on the energy product is for a coercivity as large as that field.", "The anisotropy is for 0 K, and includes the dipolar energy. We haven't tested the orbital moments against measurements.", "An element's sites are numbered as they come in the structure.", "The remaining notes are on the crystal's structure and ground state.", "r²SCAN puts the magnetic metals Cr, Fe and Co too low in energy beside many of their compounds, so one that has been made can seem unstable, most of all where that element is among its competing phases.", "r²SCAN can give a metal moments that are too large, or that the real one lacks, and can choose the wrong order."], "caution": "Some of these results are doubtful; see the notes after them.", "values": {"anisotropy_constant_MJ_per_m3": 0.11, "anisotropy_energy_meV_per_magnetic_atom": 0.012, "easy_axis": "a", "hard_axis": "c", "direction_is_clear_of_the_k_point_error": true, "anisotropy_field_T": 0.19, "magnetic_hardness_parameter": 0.25, "bound_on_the_energy_product_kJ_per_m3": 195, "spin_magnetisation_T": 1.48, "orbital_moments_μB": {"spins along a": {"Mn": 0.015, "Fe": 0.034}, "spins along b": {"Mn": 0.019, "Fe": 0.04}}}, "measured": ["Measured on MnFeB2 (alloy, Pnma): saturation moment per atom 0.6816 μB (magnetometry)."], "structure": {"cell": {"a": 2.935, "b": 5.494, "c": 4.088}, "sites": [["Mn", "2a", 0, 0.0756, 0], ["Fe", "2a", 0, 0.5716, 0.2569], ["B", "2a", 0, 0.2158, 0.495], ["B", "2a", 0, 0.7153, 0.7648]], "relaxed_in": "r²SCAN", "starting_structure": "a calculated one from the Open Quantum Materials Database"}, "ground_state": {"method": "r²SCAN", "program": "dft", "energy_above_hull_meV_per_atom": 22, "magnetic_order": "ferromagnetic"}, "notes_on_the_results": {"notes": ["Spin–orbit coupling is added to the collinear state by second variation. In r²SCAN the spin moments within atomic spheres are Mn 2.22, Fe 2.11, B1 −0.09, B2 −0.08 μB. The magnetic atoms are taken to be those of Mn and Fe.", "The easiest direction is a. Spins along b cost 0.0115 meV per magnetic atom more, and along c, the hardest, 0.0641. The barrier between the first two is K = 0.112 MJ/m³, to within about 0.039 from the k-points and how they are summed.", "In meV per magnetic atom, the energy along b less that along a is made of +0.0076 from spin–orbit coupling in second variation with smearing, −0.0023 from removing the smearing and +0.0062 from the dipolar fields between the atoms (without a sample's shape). Half the change in each element's spin–orbit energy is Mn −0.0233, Fe +0.0315, B +0.0001. That splits what two elements cause together equally between them, and would add up to the first part if second order were exact.", "Orbital moments are means over a site's atoms, projected on orthogonalised (Löwdin) atomic orbitals, in second variation, and positive where parallel to the atom's spin.", "The elements' parts nearly cancel, so second variation may be far off a self-consistent result.", "The dipolar part is summed over the spin density of the run without spin–orbit coupling. It leaves out each atom's field on itself, taking an atom to be all the points that lie nearest to it.", "In its projected form, r²SCAN sees the spin density only along the direction that is being tested, so a tilt of the spins away from that direction has no exchange field. Symmetry lets the spins cant when they lie along some of these directions. The projected form leaves out the energy of that canting, which can exceed the whole anisotropy, and reverse its sign.", "The finest k-mesh has 6,552 points. The directions' energies are summed on it by tetrahedra, which have no smearing but converge more slowly with the k-mesh. The density, the spin and orbital moments and the elements' shares have a Gaussian smearing of 0.1 eV. The PAW data and the cutoff, of 561 eV, are the defaults of the DFT code.", "The remaining notes are on the crystal's structure and ground state.", "The crystal lies 22 meV per atom above another structure of this formula, one from our own calculations in space group Amm2."]}, "run_times": {"this_property": ["r²SCAN single point (8 atoms, 819 k-points, spin-polarised): 31 s on 4 vCPUs (Intel Xeon).", "NumPy and SciPy, dipolar sum over the spin density: 3 s on 4 vCPUs (Intel Xeon).", "r²SCAN single point with force-theorem magnetic anisotropy, continued from the converged state (8 atoms, 819 k-points, 6,552-point k-mesh for the non-self-consistent bands, spin-polarised): 5.0 min on 4 vCPUs (Intel Xeon).", "Together these used 22 vCPU-minutes."]}}